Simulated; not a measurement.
{"formula": "YCo4B4", "space_group": "P4_2/nmc", "property": "surface energy and work function", "of": {"face": "(0 0 1)", "terminations": ["Y, with 2 Co at 0.93 Å beneath it as cut", "2 Co, with 2 B at 0.18 Å beneath it as cut"]}, "method": {"name": "r²SCAN on a slab", "program": "dft", "known_error": "In our r²SCAN tests on four faces of Fe and Ni, work functions were 0.25 to 1.0 eV too low, and Fe's mean surface energy matched measurement; other magnets' are untested."}, "notes": ["The slab was started in the crystal's magnetic order, and no other was tried at the face.", "The surface stress is rough: in our test on one face of a metal, it went from 0.8 to 1.9 N/m with the mesh and the thickness.", "The moments are sizes, for each element's outermost atoms, however deep those lie. Each is within a sphere whose radius is about 0.4 of its atom's shortest bond, so a change in that bond at the face changes the value by that alone.", "The cut breaks 24.0 Y–B (2.86 to 2.87 Å), 24.0 Y–Co (2.80 to 2.96 Å), 16.0 Co–B (2.07 to 2.08 Å) and 16.0 Co–Co (2.54 to 2.55 Å) bonds per nm², for the two new faces together.", "The slab's two sides differ, so its energy and stress are their means, and any pair of numbers is in the order of the terminations.", "The slab is bare and stoichiometric. A learned potential (PET-OMat) chose its cut and starting positions, from which r²SCAN relaxed it, with its middle held. A reconstruction may have been missed, and no other thickness was tried.", "The remaining notes are on the crystal's structure and ground state.", "A real form can lie above another if it is made at high pressure or temperature. DFT can also misrank two forms, as r²SCAN puts rutile above anatase, and hcp Co above bcc.", "r²SCAN puts the magnetic metals Cr, Fe and Co too low in energy beside many of their compounds, so one that has been made can seem unstable, most of all where that element is among its competing phases.", "r²SCAN can give a metal moments that are too large, or that the real one lacks, and can choose the wrong order."], "caution": "Some of these results are doubtful; see the notes after them.", "structure": {"origin_choice": 2, "cell": {"a": 4.995, "c": 6.929}, "sites": [["Y", "2a", 0.75, 0.25, 0.75], ["Co", "8g", 0.25, 0.5044, 0.6157], ["B", "8g", 0.25, 0.0743, 0.9098]], "relaxed_in": "r²SCAN", "starting_structure": "a calculated one from the Materials Project", "slab": {"atoms": 72, "thickness_A": 13.9, "surface_cell": {"a": 5.0, "b": 9.99, "gamma": 90.0}}}, "values": {"mean_surface_energy_J_per_m2": 2.27, "work_function_eV": [2.29, 4.8], "mean_tensile_surface_stress_averaged_over_directions_N_per_m": 2.7, "outer_atoms_move_out_from_slab_middle_A": [{"Y": -0.1}, {"Co": -0.21}], "moment_within_spheres_of_topmost_atoms_μB": [{"Co": 0.04}, {"Co": {"least": 0.04, "greatest": 0.37}}], "their_moment_within_spheres_in_the_crystal_μB": [{"Co": 0.59}, {"Co": 0.72}]}, "ground_state": {"method": "r²SCAN", "program": "dft", "energy_above_hull_meV_per_atom": 17, "magnetic_order": "antiferromagnetic", "kind_of_order_is_decided_in_this_method": false}, "notes_on_the_results": {"notes": ["Those differ slightly, which adds to the error of any difference between the runs, and can by itself fail a check.", "Another cut of this face gives 2.26 J/m², as the mean of its two sides.", "The remaining notes are on the crystal's structure and ground state.", "The crystal lies 17 meV per atom above another structure of this formula, one built by analogy with a form of SmCo₄B₄, in space group P4_2/n.", "The magnetic order is undecided, since the lowest states are too close to rank with confidence.", "In its magnetic order, a distortion strains the crystal by up to 0.5% and shifts atoms by up to 0.04 Å, which is averaged out in the structure that is given."]}, "run_times": {"this_property": ["The learned potential PET-OMat, first guess at the structure, which DFT may not use (36 atoms): 16 s on 4 vCPUs (AMD EPYC).", "The learned potential PET-OMat, screening and relaxations of candidate slabs, 5 runs: from 10 s (at most 96 atoms) to 3.8 min (at most 138 atoms, 4 faces) on 16 vCPUs (AMD EPYC), summing to 10 min.", "r²SCAN relaxation in a fixed cell, 4 runs (spin-polarised, cell with vacuum): from 4.1 min (72 atoms, 40 k-points, 6 steps) to 6.4 min (72 atoms, 32 k-points, 6 steps) on 16 vCPUs (AMD EPYC), summing to 20 min.", "r²SCAN single point, 8 runs (spin-polarised): from 96 s (36 atoms, 693 k-points) to 5.5 min (108 atoms, 49 k-points, cell with vacuum) on 16 vCPUs (AMD EPYC), summing to 27 min.", "r²SCAN relaxation in a fixed cell (72 atoms, 40 k-points, spin-polarised, cell with vacuum, 7 steps): 56 min on 16 vCPUs (AMD EPYC).", "Together these used 30 vCPU-hours.", "These runs were for 5 cuts of its faces together."]}}